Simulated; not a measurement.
{"series": "on several surfaces: MoO₂Cl₂ dissociates at its bond to Cl", "what_changes": "the surface", "about": "These values are gathered from the members' own records, and the series may have further members that aren't given here. A pair of members is compared in the methods that have both. The methods disagree on it if two put it in opposite orders, each by more than any stated margin, and it's otherwise too close to tell if one is within that margin. Signs are counted likewise. A percentage is null where the mean size is within the margin. Agreement between methods doesn't show that they're right.", "quantities": [{"quantity": "the barrier from the lowest earlier minimum on the surface to the saddle, in eV"}, {"quantity": "the largest rise on the whole way from the reactants to the products, any desorption included, in eV"}, {"quantity": "the saddle's energy from the gas, in eV"}, {"quantity": "the reaction energy, in eV", "methods_and_checks": [{"for": ["Mo(110), with half a layer of O in threefold hollows (2×1)", "Ru(0001), with a quarter layer of O in hcp hollows (2×2)", "W(110), with half a layer of O in threefold hollows (2×1)", "bare Ag(111)", "bare Al(111)", "bare Au(111)", "bare Cu(100)", "bare Cu(110)", "bare Cu(111)", "bare Ir(111)", "bare Mo(110)", "bare Nb(110)", "bare Pt(111)", "bare Rh(111)", "bare Ru(0001)", "bare TiN(100)", "bare W(110)", "bare cubic TaN(100), distorted"], "about": "Plane-wave PAW DFT on slabs in the DFT code, with no zero-point terms. A learned potential proposed the structures, r²SCAN+rVV10 converged them, and any other method is a single point on those. This sort of step missed our check against measurements. Against 10 barriers from the gas to the dissociation of H₂, CH₄ and NH₃ on elemental metals, derived from experiments, r²SCAN+rVV10 was off by 0.34 eV on average (55% of their mean size), and too low in 9. Of 24 differences over 0.3 eV between those cases, r²SCAN+rVV10 had the right sign in 24, and was off by 0.26 eV (35%) on average. Most of the references are for a rigid face, where ours relaxes. That of H₂ on Ru is on the way in from the gas, where ours is a later saddle. No precursor was checked. RPBE has no dispersion term, so can put a state that dispersion binds, as it does a large adsorbed molecule, far too high. The methods' agreement is therefore also counted without it."}, {"for": ["bare AlN(10-10)", "bare GaAs(110)", "bare GaN(10-10)", "bare Ge(100), with buckled dimers (p(2×2))", "bare InAs(110)", "bare InP(110)", "bare Si(100), with buckled dimers (p(2×2))", "bare anatase TiO₂(101)", "bare bixbyite In₂O₃(111)", "bare hexagonal La₂O₃(0001)", "bare monoclinic HfO₂(-111)", "bare monoclinic WO₃(001)", "bare monoclinic ZrO₂(-111)", "bare rutile SnO₂(110)", "bare rutile TiO₂(110)", "bare wurtzite ZnO(10-10)", "bare β-Ga₂O₃(010)"], "about": "Plane-wave PAW DFT on slabs in the DFT code, with no zero-point terms. A learned potential proposed the structures, r²SCAN+rVV10 converged them, and any other method is a single point on those. This sort of step missed our check against measurements. Against 2 measured activation energies of water's and methanol's sticking on Si(001), with zero-point terms added, r²SCAN+rVV10 was off by 0.45 eV on average (123% of their mean size), and too low in each. On the same structures the error was 0.27 eV (74%) in HSE06-D3(BJ), 0.33 eV (92%) in rev-vdW-DF2, 0.15 eV (40%) in RPBE. An apparent activation energy of sticking is only a rough measure of the saddle's energy from the gas. No precursor was checked. RPBE has no dispersion term, so can put a state that dispersion binds, as it does a large adsorbed molecule, far too high. The methods' agreement is therefore also counted without it."}, {"for": ["bare Co(0001)", "bare Ni(111)", "bare Pd(111)", "bare Ti(0001)"], "about": "Plane-wave PAW DFT on slabs in the DFT code, with no zero-point terms. A learned potential proposed the structures, r²SCAN+rVV10 converged them, and any other method is a single point on those. This sort of step missed our check against measurements. Against 10 barriers from the gas to the dissociation of H₂, CH₄ and NH₃ on elemental metals, derived from experiments, r²SCAN+rVV10 was off by 0.34 eV on average (55% of their mean size), and too low in 9. Of 24 differences over 0.3 eV between those cases, r²SCAN+rVV10 had the right sign in 24, and was off by 0.26 eV (35%) on average. Most of the references are for a rigid face, where ours relaxes. That of H₂ on Ru is on the way in from the gas, where ours is a later saddle. No precursor was checked. The methods' agreement is therefore also counted without them."}], "members": [{"member": "Mo(110), with half a layer of O in threefold hollows (2×1)", "note": "Its own record lists a doubt.", "r²SCAN+rVV10": -2.86, "rev-vdW-DF2": -2.41, "RPBE": -0.48}, {"member": "Ru(0001), with a quarter layer of O in hcp hollows (2×2)", "note": "Its own record lists a doubt.", "r²SCAN+rVV10": -2.71, "rev-vdW-DF2": -2.25, "RPBE": -0.41}, {"member": "W(110), with half a layer of O in threefold hollows (2×1)", "note": "Its own record lists a doubt. The program warned of one of its states in rev-vdW-DF2.", "r²SCAN+rVV10": -2.78, "rev-vdW-DF2": -2.31, "RPBE": -0.49}, {"member": "bare Ag(111)", "note": "Its own record lists a doubt.", "r²SCAN+rVV10": -0.98, "rev-vdW-DF2": -0.48, "RPBE": 0.71}, {"member": "bare Al(111)", "note": "Its own record lists a doubt.", "r²SCAN+rVV10": -2.32, "rev-vdW-DF2": -2.16, "RPBE": -0.85}, {"member": "bare AlN(10-10)", "note": "Its own record lists a doubt.", "r²SCAN+rVV10": -4.76, "HSE06-D3(BJ)": -5.12, "rev-vdW-DF2": -4.29, "RPBE": -3.16, "ωB97M-V": -4.77}, {"member": "bare Au(111)", "note": "Its own record lists a doubt.", "r²SCAN+rVV10": -0.5, "rev-vdW-DF2": -0.09, "RPBE": 1.22}, {"member": "bare Co(0001)", "r²SCAN+rVV10": -3.23, "rev-vdW-DF2": -2.7, "RPBE": -1.0}, {"member": "bare Cu(100)", "r²SCAN+rVV10": -2.49, "rev-vdW-DF2": -1.7, "RPBE": -0.27}, {"member": "bare Cu(110)", "note": "Its own record lists a doubt.", "r²SCAN+rVV10": -3.12, "rev-vdW-DF2": -2.21, "RPBE": -0.63}, {"member": "bare Cu(111)", "note": "Its own record lists a doubt.", "r²SCAN+rVV10": -1.91, "rev-vdW-DF2": -1.23, "RPBE": 0.18}, {"member": "bare GaAs(110)", "r²SCAN+rVV10": -1.8, "HSE06-D3(BJ)": -1.99, "rev-vdW-DF2": -1.51, "RPBE": -0.37}, {"member": "bare GaN(10-10)", "note": "Its own record lists a doubt.", "r²SCAN+rVV10": -3.54, "HSE06-D3(BJ)": -3.68, "rev-vdW-DF2": -3.06, "RPBE": -1.72}, {"member": "bare Ge(100), with buckled dimers (p(2×2))", "note": "Its own record lists a doubt. One of its states has partly filled levels, and so no true spin state.", "r²SCAN+rVV10": -2.07, "HSE06-D3(BJ)": -2.31, "rev-vdW-DF2": -1.67, "RPBE": -0.71}, {"member": "bare InAs(110)", "r²SCAN+rVV10": -1.74, "HSE06-D3(BJ)": -1.92, "rev-vdW-DF2": -1.46, "RPBE": -0.48}, {"member": "bare InP(110)", "r²SCAN+rVV10": -2.01, "HSE06-D3(BJ)": -2.17, "rev-vdW-DF2": -1.72, "RPBE": -0.68}, {"member": "bare Ir(111)", "note": "Its own record lists a doubt.", "r²SCAN+rVV10": -2.7, "rev-vdW-DF2": -2.07, "RPBE": -0.38}, {"member": "bare Mo(110)", "note": "Other bonds changed too, so its value isn't this step's."}, {"member": "bare Nb(110)", "note": "Other bonds changed too, so its value isn't this step's."}, {"member": "bare Ni(111)", "r²SCAN+rVV10": -3.1, "rev-vdW-DF2": -2.38, "RPBE": -0.78}, {"member": "bare Pd(111)", "note": "Its own record lists a doubt.", "r²SCAN+rVV10": -2.26, "rev-vdW-DF2": -1.76, "RPBE": -0.14}, {"member": "bare Pt(111)", "note": "Its own record lists a doubt.", "r²SCAN+rVV10": -1.92, "rev-vdW-DF2": -1.35, "RPBE": 0.2}, {"member": "bare Rh(111)", "note": "Its own record lists a doubt.", "r²SCAN+rVV10": -3.24, "rev-vdW-DF2": -2.66, "RPBE": -0.95}, {"member": "bare Ru(0001)", "note": "Its own record lists a doubt.", "r²SCAN+rVV10": -4.21, "rev-vdW-DF2": -3.62, "RPBE": -1.95}, {"member": "bare Si(100), with buckled dimers (p(2×2))", "note": "Its own record says why its value may be off, so it's left out here."}, {"member": "bare Ti(0001)", "note": "Other bonds changed too, so its value isn't this step's."}, {"member": "bare TiN(100)", "r²SCAN+rVV10": -4.26, "rev-vdW-DF2": -3.52, "RPBE": -2.02}, {"member": "bare W(110)", "note": "Its own record lists a doubt.", "r²SCAN+rVV10": -5.66, "rev-vdW-DF2": -5.06, "RPBE": -3.38}, {"member": "bare anatase TiO₂(101)", "note": "Its own record lists a doubt. A deeper minimum, in which a bond had already parted, isn't counted.", "r²SCAN+rVV10": -1.78, "HSE06-D3(BJ)": -1.96, "rev-vdW-DF2": -1.4, "RPBE": -0.05, "ωB97M-V": -1.73}, {"member": "bare bixbyite In₂O₃(111)", "note": "Its own record says why its value may be off, so it's left out here."}, {"member": "bare cubic TaN(100), distorted", "note": "Its own record lists a doubt. The program warned of one of its states in rev-vdW-DF2 and RPBE.", "r²SCAN+rVV10": -5.79, "rev-vdW-DF2": -5.03, "RPBE": -3.48}, {"member": "bare hexagonal La₂O₃(0001)", "note": "Its own record lists a doubt.", "r²SCAN+rVV10": -3.19, "HSE06-D3(BJ)": -3.54, "rev-vdW-DF2": -2.71, "RPBE": -1.43, "ωB97M-V": -3.09}, {"member": "bare monoclinic HfO₂(-111)", "r²SCAN+rVV10": -3.22, "HSE06-D3(BJ)": -3.18, "rev-vdW-DF2": -2.63, "RPBE": -0.84, "ωB97M-V": -3.19}, {"member": "bare monoclinic WO₃(001)", "r²SCAN+rVV10": -0.93, "HSE06-D3(BJ)": -0.56, "rev-vdW-DF2": -0.58, "RPBE": 1.07, "ωB97M-V": -0.74}, {"member": "bare monoclinic ZrO₂(-111)", "r²SCAN+rVV10": -3.2, "HSE06-D3(BJ)": -3.23, "rev-vdW-DF2": -2.67, "RPBE": -0.89, "ωB97M-V": -3.21}, {"member": "bare rutile SnO₂(110)", "r²SCAN+rVV10": -3.4, "HSE06-D3(BJ)": -3.41, "rev-vdW-DF2": -2.68, "RPBE": -0.92, "ωB97M-V": -3.53}, {"member": "bare rutile TiO₂(110)", "note": "In RPBE another of its products lies lower.", "r²SCAN+rVV10": -2.53, "HSE06-D3(BJ)": -2.64, "rev-vdW-DF2": -2.09, "RPBE": -0.18, "ωB97M-V": -2.49}, {"member": "bare wurtzite ZnO(10-10)", "note": "Its own record lists a doubt.", "r²SCAN+rVV10": -3.12, "HSE06-D3(BJ)": -3.09, "rev-vdW-DF2": -2.64, "RPBE": -1.36, "ωB97M-V": -3.19}, {"member": "bare β-Ga₂O₃(010)", "r²SCAN+rVV10": -4.66, "HSE06-D3(BJ)": -4.82, "rev-vdW-DF2": -3.97, "RPBE": -2.58, "ωB97M-V": -4.62}], "agreement": {"margin": 0.03, "rev-vdW-DF2 against r²SCAN+rVV10": {"on_each_member's_sign": {"agree": 34, "disagree": 0}, "on_each_pair's_order": {"agree": 516, "disagree": 18, "too_close_to_tell": 27}, "mean_difference": 0.527, "mean_absolute_difference_as_percent_of_the_mean_size": 18.3, "mean_absolute_difference_in_changes_between_members_as_percent_of_their_mean_size": 13.8}, "HSE06-D3(BJ) against r²SCAN+rVV10": {"on_each_member's_sign": {"agree": 15, "disagree": 0}, "on_each_pair's_order": {"agree": 100, "disagree": 1, "too_close_to_tell": 4}, "mean_difference": -0.111, "mean_absolute_difference_as_percent_of_the_mean_size": 6.1, "mean_absolute_difference_in_changes_between_members_as_percent_of_their_mean_size": 15.3}, "ωB97M-V against r²SCAN+rVV10": {"on_each_member's_sign": {"agree": 10, "disagree": 0}, "on_each_pair's_order": {"agree": 39, "disagree": 1, "too_close_to_tell": 5}, "mean_difference": 0.023, "mean_absolute_difference_as_percent_of_the_mean_size": 2.2, "mean_absolute_difference_in_changes_between_members_as_percent_of_their_mean_size": 7.6}, "RPBE against r²SCAN+rVV10": {"on_each_member's_sign": {"agree": 29, "disagree": 5}, "on_each_pair's_order": {"agree": 490, "disagree": 50, "too_close_to_tell": 21}, "mean_difference": 2.02, "mean_absolute_difference_as_percent_of_the_mean_size": 70.2, "mean_absolute_difference_in_changes_between_members_as_percent_of_their_mean_size": 30.0}}}, {"quantity": "the adsorption energy, in eV"}]}